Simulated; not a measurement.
{"formula": "Ba2MgWO6", "space_group": "Fm-3m", "property": "an insulator's quasiparticle gap, as photoemission measures it", "method": {"name": "G₀W₀, starting from the crystal as relaxed in r²SCAN", "program": "dft", "settings": {"start": "PBE"}, "as_run": ["G₀W₀ from PBE, by the DFT code, on the structure that r²SCAN relaxed in the DFT code, with the screening's full dependence on frequency and without spin–orbit coupling or phonons."], "by_quantity": ["band gap, least direct gap: G₀W₀ from PBE"], "in_general": "One step of many-body perturbation theory corrects a starting functional's band edges for screened exchange and correlation. Excitons, phonons and spin–orbit coupling, which usually lower absorption edges, are left out. Started from r²SCAN it averaged 0.1 eV above 24 simple solids' measured gaps, and started from HSE06 0.3, scattering by 0.2. From r²SCAN, shallow filled d levels left gaps too narrow, by 1.4 eV in CuCl and 0.5 in ZnO, probably partly because our basis is incomplete. The DFT code calculates the quasiparticle levels. Our own scripts extrapolate them in plane waves and k-points, interpolate the corrections onto the crystal's denser bands, and for heavy atoms may estimate spin–orbit coupling from its effect in r²SCAN.", "caveats": ["One step of GW depends on its start. From PBE it usually leaves gaps too narrow, most with shallow filled d levels, or where it more than doubles PBE's gap."]}, "notes": ["G₀W₀ from PBE, by the DFT code, on the structure that r²SCAN relaxed in the DFT code, with the screening's full dependence on frequency and without spin–orbit coupling or phonons."], "structure": {"cell": {"a": 8.113}, "sites": [["Ba", "8c", 0.25, 0.25, 0.25], ["Mg", "4a", 0, 0, 0], ["W", "4b", 0.5, 0.5, 0.5], ["O", "24e", 0.262, 0, 0]], "relaxed_in": "r²SCAN", "starting_structure": "a measured one from the Crystallography Open Database"}, "values": {"band_gap_by_G₀W₀_from_PBE_in_eV": 4.61, "least_direct_gap_by_G₀W₀_from_PBE_in_eV": 4.67, "excess_of_the_least_direct_gap_over_the_band_gap_by_G₀W₀_from_PBE_in_eV": 0.06}, "notes_on_the_results": {"notes": ["Band gap by G₀W₀: 4.61 eV, indirect, from Γ to X. The least direct gap is 4.67 eV, at X. Other k-points, in another valley or along a flat band, lie so near an edge in energy that whether the gap is direct is too close to tell. Taken at face value, the valence band is 0.03 eV lower at a point near k = (0.5, 0, 0) than at Γ. Here k is in the reciprocal axes of the conventional cell.", "In PBE, G₀W₀'s two edge states lie 2.98 eV apart. With bare exact exchange in place of PBE's exchange and correlation they would lie 13.3 eV apart, so screening takes back 8.7 eV. The quasiparticles' weights Z are 0.74 at the top and 0.80 at the bottom.", "Convergence: 64 k-points, with the screening and the empty bands cut off at 100 eV, give an unconverged 4.41 eV. Extrapolating the mesh, from 16 and 64 points, changes that by 0.00 eV. Extrapolating the basis, by runs with harder PAW files and cutoffs of up to 400 eV on a coarser mesh, and by a remainder that is fitted to higher cutoffs in small cells, changes it by +0.20 eV. The numerical error is about ±0.06 eV, mostly from the basis.", "Spin–orbit coupling narrows r²SCAN's gap by 0.03 eV."], "on_the_method": {"caveats": ["The numerical error is about ±0.06 eV, mostly from the basis."], "uncertainty_of_the_calculation": {"band gap": "0.06 eV"}}}, "run_times": {"this_calculation": ["G₀W₀@PBE quasiparticle energies with their ground state, 5 runs (10 atoms): from 7 s (4 k-points, 343 bands, 100 eV screening cutoff) to 1.8 min (4 k-points, 1,318 bands, 260 eV screening cutoff) on 4 vCPUs (AMD EPYC), summing to 4.2 min.", "G₀W₀@PBE quasiparticle energies with their ground state (10 atoms, 4 k-points, 2,472 bands, 400 eV screening cutoff): 3.2 min on 16 vCPUs (AMD EPYC).", "r²SCAN single point with band energies (10 atoms, 4×4×4 k-mesh, bands at 4 k-points): 2 s on 4 vCPUs (AMD EPYC).", "r²SCAN+SOC single point with band energies (10 atoms, 4×4×4 k-mesh, with a search for the band edges over many further k-points): 15 s on 16 vCPUs (AMD EPYC).", "Together these used 72 vCPU-minutes."]}}